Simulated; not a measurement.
{"formula": "AuCr3O8", "space_group": "C2/m", "property": "orbital make-up of the electronic states", "method": {"name": "r²SCAN+U (U = 1 eV on Cr), with Löwdin's projections of the states", "program": "our DFT code", "known_error": "In our tests on eleven compounds of Cr to Ni, VASP's U, which acts on other orbitals than our DFT code's, gave the d states 1 to 9 points more of the valence edge, in one made the lowest empty state another band's, and moved the d states' centre up by up to 0.4 eV and the anion's p down by up to 0.6 in the five where those were compared, while another choice of orbitals often changes a share by 10 to 60% of itself."}, "notes": ["Our DFT code projects the states on free atoms' orbitals, made orthogonal by Löwdin's method, and our own script averages over energy, so counts and shares are approximate.", "A shell's centre is the mean energy of the middle 80% of its filled states, over all its element's atoms, and its marks are the means around their 10% and 90% points. Its count includes its share of the bonds, so a formally empty shell has one too.", "What a shell has below the lowest energy that is counted, as in the 2s bands of N, O and F, is left out, so its count can be short.", "Energies are from the valence-band top, and states are counted down to −12 eV. A shell may have gaps between its marks, so its centre is a mean and needn't be a level. Weight in a distant band can pull a mark far out, and the centre too.", "The U lowers the filled states of the shell that it acts on and raises the empty ones, so these figures depend on its size.", "The shares of the highest filled and the lowest empty state are means over any states that are degenerate with them. Those within 0.3 eV can differ, since a flatter band nearby can outweigh that state.", "The rest of the states lies in shells that aren't named, such as most elements' outer s, or in no orbital, as between the atoms. Most metals' empty p shells aren't projected on, so their neighbours' counts and shares take in part of that weight.", "These states are calculated without spin–orbit coupling, which would split Au 5d.", "The remaining notes are on the crystal's structure and ground state.", "In our tests on oxides, the gap in r²SCAN with a U missed measured ones by 0.5 eV on average, and was about as often too wide as too narrow.", "With spin–orbit coupling a gap in r²SCAN+U is usually too narrow, so it needn't be nearer the real one than the gap without.", "r²SCAN+U can choose the wrong magnetic order, or give one to a crystal that really has none."], "values": {"filled_shells": {"Au 5d": {"electrons_per_atom": 9.4, "centre_eV": -1.63, "lower_mark_eV": -4.6, "upper_mark_eV": -0.5}, "Cr 3d": {"electrons_per_atom": 3.9, "centre_eV": -4.24, "lower_mark_eV": -6.0, "upper_mark_eV": -0.8}, "O 2p": {"electrons_per_atom": 4.7, "centre_eV": -3.74, "lower_mark_eV": -5.9, "upper_mark_eV": -1.4}}, "shares_within_0.3_eV_of_the_valence_band_top_percent": {"Au 5d": 36, "O 2p": 35, "Cr 3d": 14, "the rest": 15}, "shares_within_0.3_eV_of_the_conduction_band_bottom_percent": {"Cr 3d": 61, "O 2p": 28, "Au 5d": 1, "the rest": 10}, "shares_of_the_highest_filled_state_percent": {"O 2p": 38, "Au 5d": 29, "Cr 3d": 21, "the rest": 12}, "shares_of_the_lowest_empty_state_percent": {"Cr 3d": 68, "O 2p": 25, "the rest": 7}}, "structure": {"cell": {"a": 8.612, "b": 5.435, "c": 7.961, "beta": 99.88}, "sites": [["Au", "2a", 0, 0, 0], ["Cr", "2c", 0, 0, 0.5], ["Cr", "4i", 0.3262, 0, 0.3013], ["O", "4i", 0.2108, 0, 0.4432], ["O", "4i", 0.2243, 0, 0.1069], ["O", "8j", 0.0609, 0.2509, 0.6744]], "relaxed_in": "r²SCAN+U (U = 1 eV on Cr)", "starting_structure": "a calculated one from the Materials Project"}, "ground_state": {"method": "r²SCAN+U", "program": "our DFT code", "energy_above_hull_meV_per_atom": 60, "magnetic_order": "antiferromagnetic"}, "run_times": {"this_property": ["Our DFT code, r²SCAN+U single point with density of states (24 atoms, 60 k-points, 462-point k-mesh for the density of states, spin-polarised): 2.0 min on 16 vCPUs (AMD EPYC)."]}}